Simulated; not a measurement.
{"formula": "ZnTi2Sn2O7", "space_group": "C2/c", "property": "relaxed structure and formation energy", "method": {"name": "r²SCAN+rVV10", "program": "dft", "known_error": "On layered crystals in our tests, it missed measured formation enthalpies by 0.08 eV per atom and volumes by 1.9% on average. Its competing phases and elements may have used any of our builds. Put on one zero, their energies agreed within 0.13 meV per atom in nine of ten, but about one magnetic run in fifty ended in another state."}, "notes": ["A learned potential took the relaxation's first steps, and DFT finished it. No distortion of lower symmetry was looked for, except any that an order of spins or orbitals brings, so the crystal may be unstable against one.", "The values with spin–orbit coupling rest on a further run, with no atom moved. All the others leave it out.", "The hull is built from a list of measured and predicted phases of these elements, in the same method. Most of those were relaxed by a learned potential and then loosely by DFT, which in a few left the potential's cell as it was.", "In our tests the cohesive energies of 22 transition metals missed by 0.4 eV per atom on average, and a compound carries its elements' errors in proportion.", "A label such as O1 counts that element's sites, in the structure's order.", "Our list of phases has no other structure of this formula, so none was compared.", "In a wide-gap oxide of Ti, V, Nb, Ta, Mo or W, the gap in r²SCAN+rVV10 is typically 0 to 15% below the measured edge of absorption, by our tests."], "structure": {"cell": {"a": 8.913, "b": 10.092, "c": 9.061, "beta": 112.84}, "sites": [["Zn", "4e", 0, 0.2312, 0.25], ["Ti", "8f", 0.1151, 0.2123, 0.6276], ["Sn", "8f", 0.2199, 0.5111, 0.4766], ["O", "4e", 0, 0.8331, 0.25], ["O", "8f", 0.0564, 0.1206, 0.4395], ["O", "8f", 0.1185, 0.3855, 0.5917], ["O", "8f", 0.18, 0.3565, 0.2856]], "relaxed_in": "r²SCAN+rVV10", "before_relaxation": {"source": "a calculated one from the Alexandria database", "space_group": "C2/c", "cell": {"a": 9.088, "b": 10.838, "c": 9.229, "beta": 112.36}, "sites": [["Zn", "4e", 0, 0.2366, 0.25], ["Ti", "8f", 0.1144, 0.2158, 0.6285], ["Sn", "8f", 0.2285, 0.4937, 0.4841], ["O", "4e", 0, 0.8262, 0.25], ["O", "8f", 0.0509, 0.1318, 0.4397], ["O", "8f", 0.1214, 0.3788, 0.5987], ["O", "8f", 0.1839, 0.3514, 0.2899]]}}, "values": {"formation_energy_eV_per_atom": -2.302, "energy_above_hull_meV_per_atom": 161, "cohesive_energy_eV_per_atom": 5.5, "band_gap_eV": 3.12, "gap_is_direct": false, "least_direct_gap_eV": 3.25, "density_g_per_cm3": 4.51, "volume_Å3_per_atom": 15.65, "magnetic_order": "none", "formation_energy_with_spin_orbit_eV_per_atom": -2.297, "band_gap_with_spin_orbit_eV": 3.12, "least_direct_gap_with_spin_orbit_eV": 3.24, "dimensions_of_bonding": 2, "is_polar": false, "nearest_neighbours_Å": {"Ti–O": 1.78, "Zn–O": 1.94, "Sn–O": 2.06}, "neighbours": {"Zn": "4 O (2 at 1.94 and 2 at 1.97 Å) [ZnO₄ tetrahedron, angles 100 to 115°]", "Ti": "4 O at 1.78 to 1.84 Å [TiO₄ tetrahedron, angles 95 to 114°]", "Sn": "3 O (1 at 2.06, 1 at 2.25 and 1 at 2.27 Å) [distorted SnO₃ trigonal pyramid]", "O1": "2 Ti at 1.84 Å (151° apart)", "O2 and O4": "1 Ti at 1.82 to 1.83 Å, 1 Zn at 1.94 to 1.97 Å (Ti–O–Zn 115 to 116°) and 1 Sn at 2.25 to 2.27 Å", "O3": "1 Ti at 1.78 Å and 1 Sn at 2.06 Å (Ti–O–Sn 138°)"}, "shortest_distances_of_other_pairs_Å": {"Ti–Sn": 3.04, "Zn–Ti": 3.17, "Ti–Ti": 3.56, "Zn–Sn": 3.59}, "lowest_mixture_of_other_formulas": [{"formula": "Zn2Ti3O8", "space_group": "P4_332", "share_of_atoms": 0.542, "formation_energy_eV_per_atom": -2.866, "structure_is_from": "the Materials Project"}, {"formula": "SnO2", "space_group": "P4_2/mnm", "share_of_atoms": 0.25, "formation_energy_eV_per_atom": -1.953, "structure_is_from": "the Materials Project"}, {"formula": "TiO2", "space_group": "Pbcn", "share_of_atoms": 0.125, "formation_energy_eV_per_atom": -3.38, "structure_is_from": "the Materials Project"}, {"formula": "Sn", "share_of_atoms": 0.083}], "energy_above_that_mixture_meV_per_atom": 161}, "notes_on_the_results": {"notes": ["Through its 4 O, Zn shares corners with 4 Ti and 4 Sn. Through its 4 O, Ti shares an edge with 1 Sn, and corners with 2 Zn, 1 Ti (Ti–O–Ti 151°) and 1 Sn. Through its 3 O, Sn shares an edge with 1 Ti, and corners with 2 Zn and 1 Ti.", "The strongest bonds, judged by their lengths, form layers, and the shortest contact between those is O–O at 3.00 Å.", "The formation energy is relative to hcp Zn, ω-Ti (lower in r²SCAN+rVV10 than its usual form), grey Sn and O₂ molecules.", "The TiO₂ in the mixture lies 9 meV per atom below its usual form, which is in space group P4_2/mnm (COD 9001681).", "No moments survive from a start with parallel spins.", "The band gap is indirect, from a point near k = (0.67, 0.02, −0.45) to the zone-boundary point k = (0, 1, 0). The least direct gap lies at the zone-boundary point k = (0, 1, 0). Here k is in the reciprocal axes of the conventional cell."]}, "run_times": {"relaxation_and_ground_state": ["The learned potential PET-MAD, first guess at the structure, which DFT may not use (24 atoms): 19 s on 4 vCPUs (AMD EPYC).", "r²SCAN+rVV10 single point (24 atoms, 30 k-points, spin-polarised): 9 s on 16 vCPUs (AMD EPYC).", "r²SCAN+rVV10 single point (24 atoms, 18 k-points): 11 s on 4 vCPUs (AMD EPYC).", "r²SCAN+rVV10 relaxation, 2 runs (24 atoms): 12 s (96 k-points, 2 steps) and 19 s (30 k-points, 9 steps) on 16 vCPUs (AMD EPYC).", "r²SCAN+rVV10 single point with band energies, 3 runs (24 atoms, 30 k-points): from 9 s (bands at 15 k-points) to 18 s (bands at 73 k-points) on 16 vCPUs (AMD EPYC), summing to 38 s.", "r²SCAN+rVV10+SOC single point with band energies (24 atoms, 18 k-points, bands at 11 k-points): 15 s on 16 vCPUs (AMD EPYC).", "Together these used 27 vCPU-minutes."]}}